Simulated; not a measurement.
{"film": "amorphous InGaZnO₄ of low density (5.53 g/cm³)", "defect": "an oxygen vacancy", "series": "Oxygen vacancies in amorphous InGaZnO₄ of low density (5.53 g/cm³), from site to site", "method": "Plane-wave PAW DFT in our DFT code, at the one k-point (¼, ¼, ¼) and at the film's own fixed lattice. r²SCAN found the structures, with the middle of a smooth cutoff at 330 eV in the searches and then at 540 eV. HSE06, DD-PBE0 and HISS are single points at those structures, at 510 eV. DD-PBE0 has 1/ε∞ = 0.292 of exact exchange, by the film's calculated ε∞, and HISS is a double range-separated hybrid. An even number of electrons was relaxed without spin, and then tested for a lower magnetic state in r²SCAN, but in the hybrids only at saddles with a narrow gap. \"HSE06, relaxed\" is no single point, but has each structure converged again in HSE06. At each charge DFT relaxed starting structures about the site, and for a full shell that stayed there a learned potential proposed more. The lowest form at the site was taken, which needn't be the lowest in the cell. Where hops were searched, it then settled, step by step, into any lower minimum that it reaches with its electrons kept, either over less than 0.2 eV or, if that minimum is no hop away, by a way no higher than its lowest hop. Values are for the settled form unless they say otherwise. A vacancy lies at that O site of the perfect film which is left over when all O are matched to those by the least movement, so it can move while trapped electrons stay on some of the same metals. An ionised one often settles at another site, and its main level then includes that move. Annealing, which wasn't done, would let an ionised one find lower sites and the glass close up further about it, and so raise its levels. A formation energy has the Fermi level at the conduction edge, counts O from ½O₂ and H from ½H₂ at rest, and has Kumagai and Oba's correction for a charge's images. A level (q/q′) is the Fermi level at which those charges tie. Levels are counted from the same method's conduction edge in the perfect cell, with its atoms at rest, so a negative one is in the gap and a positive one in the band. That edge is at Γ, from a 2×2×2 mesh. Electrons that spread over more than a quarter of the atoms are the band's, and give no value. Atoms' shares and charges, lengths and harmonic wavenumbers are r²SCAN's. A free energy adds the ideal gas and three modes for each atom that comes or goes, and no other change in the film's vibrations or edges. To see whether the glass itself had relaxed, each full shell's form was undone, with any missing O put back in the best of up to 25 holes. A form one hop away wasn't, and may include such a gain. It's the end of one of the lowest few hops, and others may end lower. In, Ga and Zn count as bonded to O within 2.65, 2.35 and 2.5 Å, and to H within 2.45, 2.2 and 2.25. A bond to O is broken or made if it passes that by 0.15 Å on both sides. Coordinates are in Å from the O, the vacant site, the H or the middle of two H.", "film's_making": "The film is modelled by 8 cubic, periodic and stoichiometric cells of 168 atoms, with no surface and no hydrogen of their own. A learned potential cooled each from a melt, at 10 K/ps from 1,900 to 700 K, in a swollen box that it then released, which left it less dense, with wider voids. r²SCAN relaxed the cells to zero pressure, though a cube keeps a shear stress of about 1 GPa, and aged them: it put a vacancy (neutral, and +2) or a proton at each O, or a hydride beside each metal atom, relaxed, undid that and relaxed again, and kept any form that was over 0.04 eV lower with no O–O or metal–metal bond. A wider search can still find lower ones. A sputtered or ALD film isn't made so, and its structure may differ.", "known_errors": "At 34 sites r²SCAN's search was repeated with twice the effort and another seed. Of their 60 forms, 49 kept their energy within 0.05 eV. Seven came out lower, by up to 0.4 eV (about 30% of r²SCAN's gap), and four higher, by up to 0.75. Forms in five compositions were relaxed again in cells eight times as large, in r²SCAN at the lower cutoff and with no new search. Some bare vacancies then gave their electrons to the band, and fell by 0.4 to 1.5 eV (30% of r²SCAN's gap or more), so the small cell can hold forms that a film wouldn't. They were all three neutral ones whose filled level lay within 0.3 eV of the conduction edge, three of 13 from there to 0.7, and seven of nine at +1 within 0.6, but none of 13 deeper forms. With electrons kept at the defect, 39 levels moved by 0.05 eV (root mean square; 4% of that gap), and 81 formation energies by 0.06, but 20 others, in which more than five atoms move over 0.5 Å, by 0.18 (15%). At the same structures, 16 r²SCAN levels differed in VASP by 0.04 eV, and 40 formation energies by 0.07 (root mean squares; 3 and 5% of the gap). From each method's conduction edge, 29 levels lay on average 0.57 eV higher in r²SCAN than in the RPA with G₀W₀'s edge, and 0.40 higher in HSE06 (19 and 14% of G₀W₀'s gap). DD-PBE0's and HISS's differed from the RPA's by 2 and 5% of it (root mean squares), though their gaps are 17% wider. Where the ionised vacancy barely stays at its site, how far it settles depends on the search. ", "lab_check": "We found no measured thermodynamic level or formation energy of this defect in an amorphous film, so those and their trends with composition are unchecked. In crystalline ZnO, each method makes the vacancy deep, with no stable +1 charge, as is observed. Its filled level's depth there was 32% (1.0 eV) less than its absorption peak's energy in HSE06, which misses our bar of 0.8 eV, and 9 to 11% less in DD-PBE0 and HISS. With no bar set, 53 neutral vacancies' filled levels in amorphous InGaZnO₄ were compared with the mean optical depths of states in two sorts of transistor, which were put down to vacancies only by comparison with DFT. On average HSE06's were 17 and 31% too shallow, DD-PBE0's 36 and 13% too deep, and HISS's within 15%. HSE06's gap of amorphous InGaZnO₄ is 21% under measured ones, and DD-PBE0's and HISS's are 8 to 9% over.", "cell": {"atoms": "In24 Ga24 Zn24 O96", "side_Å": 13.11, "film's_density_g/cm³": 5.53}, "site": "cell 1, site 111 (InGa2), an O that was chosen at random, apart from its cell's others", "that_O_in_the_perfect_film": {"its_metals_(and_how_many_O_each_has)": "Ga at 1.81 Å (4 O), Ga at 1.90 Å (4 O), In at 2.14 Å (6 O)", "Bader_charge_e": -1.31, "electron's_potential_energy_over_the_mean_at_O_eV": 0.33, "atoms_within_3.5_Å_xyz": "O 0.00 0.00 0.00; Ga 0.52 -1.62 0.62; Ga 1.00 1.61 0.01; In -0.69 0.15 -2.02; O 0.17 2.05 -1.60; O 1.14 -1.27 -2.22; O -0.39 -1.77 2.24; O 2.79 0.93 -0.06; O 0.50 2.46 1.59; Zn 2.69 -0.84 -1.06; O -0.24 -2.98 -0.39; O 2.34 -1.79 0.66; O -2.76 0.23 -1.62; O -2.51 1.48 1.38; O 1.75 -0.03 2.85"}, "cell's_gap_eV": {"r²SCAN": 1.36, "HSE06": 2.53, "DD-PBE0": 3.64, "HISS": 3.42, "HSE06, relaxed": 2.61}, "calculated_static_permittivity_in_the_correction": 11.0, "charges": [{"charge": "+2", "starting_structures": "27, of which 1 went to another place or bonding", "film's_change": {"furthest_move": "Ga by 1.26 Å", "move_over_0.5_Å": "2 Ga and 1 O", "bonds_broken": "1 Zn–O", "bonds_made": "2 Ga–O"}, "atoms_within_3.5_Å_xyz": "In -0.80 0.13 -2.16; O -0.02 1.91 -1.41; Ga 1.23 2.16 -0.12; O 1.01 -1.13 -2.13; O -0.18 -1.91 2.14; Zn 2.62 -0.66 -1.06; O 2.74 1.07 -0.15; O 0.51 2.47 1.57; O -2.67 0.02 -1.35; Ga 1.11 -2.68 0.99; O 2.53 -1.66 0.61; O -2.47 1.40 1.41; O -0.06 -3.15 -0.34; O 1.83 -0.03 2.91", "formation_energy_eV": {"r²SCAN": 2.84, "HSE06": 3.03, "DD-PBE0": 3.98, "HISS": 3.95, "HSE06, relaxed": 3.08}, "of_which_the_images'_correction_in_r²SCAN_eV": 0.44}, {"charge": "+1", "starting_structures": "3, of which 1 gave electrons to the conduction band", "trapped_electrons": {"of_the_highest_filled_level": "Ga with 3 O has 30% (and gains 0.49 e), In with 5 O has 9% (and gains 0.14 e)", "closest_of_those_metals": "Ga–In at 3.22 Å, against 3.40 in the perfect film"}, "film's_change": {"furthest_move": "Ga by 0.61 Å", "move_over_0.5_Å": "1 Ga", "bonds_made": "1 Ga–O"}, "trapped_electrons'_Kohn–Sham_level_eV": {"r²SCAN": -0.6, "HSE06": -1.12, "DD-PBE0": -2.08, "HISS": -1.66, "HSE06, relaxed": -1.18}, "formation_energy_eV": {"r²SCAN": 3.74, "HSE06": 3.84, "DD-PBE0": 4.39, "HISS": 4.59, "HSE06, relaxed": 3.89}, "of_which_the_images'_correction_in_r²SCAN_eV": 0.12}, {"charge": "0", "starting_structures": "34, of which 7 gave electrons to the conduction band", "trapped_electrons": {"of_the_highest_filled_level": "Ga with 3 O has 21% (and gains 0.65 e), In with 4 O has 17% (and gains 0.53 e)", "closest_of_those_metals": "Ga–In at 2.64 Å, against 3.40 in the perfect film"}, "film's_change": {"furthest_move": "Ga by 0.60 Å", "move_over_0.5_Å": "1 Ga and 1 In", "bonds_made": "1 Ga–O"}, "atoms_within_3.5_Å_xyz": "Ga 0.34 -1.48 0.43; In -0.73 -0.09 -1.54; O 0.00 1.92 -1.44; Ga 1.23 2.15 -0.13; O -0.47 -1.68 2.14; O 2.19 -1.65 0.64; O 1.23 -1.42 -2.23; O 2.76 1.03 -0.16; Zn 2.67 -0.79 -1.07; O 0.52 2.50 1.56; O -2.45 1.40 1.35; O -0.16 -3.16 -0.35; O -2.82 0.18 -1.56; O 1.73 -0.01 2.86", "trapped_electrons'_Kohn–Sham_level_eV": {"r²SCAN": -0.78, "HSE06": -1.43, "DD-PBE0": -2.41, "HISS": -1.99, "HSE06, relaxed": -1.6}, "formation_energy_eV": {"r²SCAN": 3.54, "HSE06": 3.33, "DD-PBE0": 3.42, "HISS": 3.75, "HSE06, relaxed": 3.31}}], "level_(+2/0)_from_the_conduction_edge_eV": {"r²SCAN": 0.35, "HSE06": 0.15, "DD-PBE0": -0.28, "HISS": -0.1, "HSE06, relaxed": 0.11}, "stable_charge_at_the_conduction_edge,_before_any_hop": {"r²SCAN": "+2", "HSE06": "+2", "DD-PBE0": "0", "HISS": "0", "HSE06, relaxed": "+2"}, "those_methods_agree_on_it": false, "levels_with_every_charge_at_the_chosen_site_eV": {"(+2/+1)": {"r²SCAN": 0.9, "HSE06": 0.81, "DD-PBE0": 0.41, "HISS": 0.64, "HSE06, relaxed": 0.81}, "(+1/0)": {"r²SCAN": -0.2, "HSE06": -0.52, "DD-PBE0": -0.97, "HISS": -0.85, "HSE06, relaxed": -0.58}}, "correlation_energy_U_there,_the_second_electron's_level_less_the_first's_eV": {"r²SCAN": -1.11, "HSE06": -1.33, "DD-PBE0": -1.38, "HISS": -1.49, "HSE06, relaxed": -1.39}, "notes": ["At charge +1, in r²SCAN, the highest filled level lies over the conduction edge or within 0.6 eV of it, so in a larger cell the band may take its electrons."], "note_on_the_runs": "A run of rough relaxations has up to four, with the time of all and the steps of the longest.", "run_times": ["rough r²SCAN relaxations of a search, in our DFT code, 21 runs (167 to 168 atoms): 42 to 396 s each on 8 vCPUs (AMD EPYC).", "relaxations with a learned potential, and not DFT, 2 runs (167 atoms): 3 to 5 s each on one shared H100.", "r²SCAN relaxation and single point, in our DFT code, 3 runs (167 atoms): 191 to 402 s each on 8 vCPUs (AMD EPYC).", "single points in HSE06, DD-PBE0, HISS, with the search for lower states, in our DFT code, 4 runs (167 to 168 atoms): 39 to 134 s each on one H200.", "HSE06 relaxation and single point, in our DFT code, 4 runs (167 to 168 atoms): 20 to 53 s each on one H200.", "rough r²SCAN relaxations of a search, in our DFT code (167 atoms): 318 s on 4 vCPUs (AMD EPYC).", "the molecule O₂ in each method, in our DFT code (2 atoms): 229 s on 8 vCPUs (AMD EPYC).", "r²SCAN force constants by finite differences, in our DFT code (168 atoms): 247 s on 8 vCPUs (AMD EPYC).", "r²SCAN relaxation and single point, in our DFT code (168 atoms): 12 s on one H200.", "single points in r²SCAN, HSE06, DD-PBE0, HISS, with the search for lower states, in our DFT code (168 atoms): 120 s on one H200.", "single points in HSE06, with the search for lower states, in our DFT code (168 atoms): 39 s on one H200."]}